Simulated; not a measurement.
{"formula": "Y2Cu3GaAl4", "space_group": "P-4m2", "property": "plasma frequency and Fermi velocity", "method": {"name": "r²SCAN", "program": "The DFT code and BoltzTraP2 26.3.1", "known_error": "In our tests on 28 metals, its plasma frequencies missed the measured ones by 13% in the median and were mostly too high, most of all in the magnets Fe and FeSn, at 1.7 and 2.6 times the measured."}, "notes": ["BoltzTraP2 interpolated the bands from 720 irreducible k-points. The sums over the Fermi surface are at 300 K, without spin–orbit coupling. The plasma frequency is Drude's, unscreened. All electrons are taken to have one mean free path λ, which isn't calculated. Correlations that make electrons heavier are left out."], "values": {"plasma_frequency_eV": 5.21, "rms_fermi_velocity_1e5_m_per_s": 7.11, "resistivity_times_mean_free_path_1e-16_ohm_m2": 13.9, "lowest_plasma_frequency_eV": 4.26, "highest_plasma_frequency_eV": 5.62, "resistivity_times_mean_free_path_along_best_axis_1e-16_ohm_m2": 12.0, "resistivity_times_mean_free_path_along_worst_axis_1e-16_ohm_m2": 20.0}, "structure": {"cell": {"a": 4.115, "c": 10.298}, "sites": [["Y", "2g", 0, 0.5, 0.2527], ["Cu", "1a", 0, 0, 0], ["Cu", "2g", 0, 0.5, 0.6305], ["Ga", "1b", 0.5, 0.5, 0], ["Al", "1c", 0.5, 0.5, 0.5], ["Al", "1d", 0, 0, 0.5], ["Al", "2g", 0, 0.5, 0.8586]], "relaxed_in": "r²SCAN", "starting_structure": "a calculated one from the Alexandria database"}, "ground_state": {"method": "r²SCAN", "program": "dft", "energy_above_hull_meV_per_atom": 46, "magnetic_order": "none"}, "notes_on_the_results": {"notes": ["The plasma frequency is 5.62 eV in the ab plane and 4.26 along c, with a root mean square of 5.21. On their own k-mesh, these sums have 0.36 states per eV and atom at the Fermi level.", "The resistivity times λ is 12.0 × 10⁻¹⁶ Ω m² in the ab plane and 20.0 along c, with a harmonic mean of 13.9."]}, "run_times": {"this_property": ["r²SCAN single point with band energies (10 atoms, 256 k-points, bands at 50 k-points): 17 s on 4 vCPUs (AMD EPYC).", "r²SCAN single point with band energies, 6 runs (10 atoms, 256 k-points): from 10 s (bands at 126 k-points) to 25 s (bands at 320 k-points) on 16 vCPUs (AMD EPYC), summing to 2.0 min.", "BoltzTraP2, band interpolation and Boltzmann transport, 4 runs (10 atoms, 6 bands): from 5 s (50 irreducible k-points) to 8 s (720 irreducible k-points) on 4 vCPUs (AMD EPYC), summing to 26 s.", "Together these used 35 vCPU-minutes."]}}